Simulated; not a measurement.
{"fragment": "Rh(cyclo[C(CH2)CHCHCHCH])", "formula": "RhC6H6", "face": "Rh(111)", "about": "Part of a network of reactions for the thermal atomic layer deposition of Rh on itself. The slab was cut from the crystal at rev-vdW-DF2's lattice (a = 3.811 Å), and is 6.6 Å thick, with its lowest 50% of atoms held. In rev-vdW-DF2's tests of this slab with Cl, CO and an adatom, a finer k-mesh than the energies' moved an energy of adsorption by up to 0.01 eV (0.6%), a wider cell (where the site was the same) by 0.04 eV (2.1%), and more held layers by 0.06 eV (3.0%), where the percentages are of those energies' mean size. The clean slab has no moment in rev-vdW-DF2, but r²SCAN+rVV10 has a magnetic state that is 3 meV an atom lower, which isn't used.", "method": "Plane-wave PAW DFT. rev-vdW-DF2 made the structures and vibrations, from starts that learned potentials proposed, and r²SCAN+rVV10, optB88-vdW and RPBE are single points on those structures. optB88-vdW is close kin to rev-vdW-DF2, so their agreement shows little, and RPBE has no dispersion, so it binds large fragments too weakly. A star marks what is adsorbed. Each fragment is alone in its cell on a clean face, where a film that grows is crowded and rough. Energies are electronic, with no zero-point energy unless they say so. The slab is Rh64, with its lowest 32 atoms held, in a cell of 1.01 nm² by 25 Å, with a dipole correction. Its k-mesh is 2×2 shifted for structures and 3×3 shifted for energies, which are extrapolated from a Gaussian smearing of 0.2 eV. Each energy had a search for lower electronic states. rev-vdW-DF2's also tested for a magnet, and the other methods have spin only where it found one. Free molecules and solids were relaxed in rev-vdW-DF2 too, in cells and meshes of their own, and each method has one cutoff for them and the slab. Atoms count as bonded within 1.22 times the sum of their covalent radii plus 0.1 Å, and hollows of different stacking aren't told apart. Wavenumbers are with the slab held still, so by the reduced mass the stretch of a bond to one of its atoms is too low, by up to about half where that atom is much the lighter.", "search": "The learned potential PET-MAD relaxed 112 starts, which were made by docking it at random sites. It then tried 96 changes to the lowest. Another learned potential relaxed 144 more starts. DFT relaxed 5 of the proposed structures.", "known_errors": ["Against 9 binding energies of H, O and small molecules on Ru, Rh and Ir, derived from measurements, the mean absolute error was 0.33 eV (29% of the mean size) in rev-vdW-DF2, 0.49 (43%) in r²SCAN+rVV10, 0.33 (29%) in optB88-vdW and 0.29 (25%) in RPBE. In rev-vdW-DF2, all of them were too strong. RPBE's error is mostly that of NH₃ and two alkanes, which it binds too weakly or not at all. In rev-vdW-DF2, 7 differences between them of over 0.2 eV (0.61 on average) were 25% off, and 100% had the right sign. So rev-vdW-DF2 missed our pass mark (0.2 eV and 25%, with differences under 50% off and 85% right in sign). Trends between faces are barely tested. No measured case had a halogen, a precursor or a large ligand, or was on Mo or a compound.", "In all 26 whole reactions that were checked against tabulated enthalpies (of metal halides, carbonyls and RuO₄), all four methods put the way from the gaseous precursor to the film too far uphill, by a mean 1.6 to 1.9 eV a molecule (47% to 57% of the mean size). Their spread doesn't show this error, and how it's shared among the steps is unknown.", "A random 75 early fragments were searched again, about three times as hard and from another seed. In rev-vdW-DF2 that found a state over 0.1 eV lower (3% of a mean formation energy) in 6 of them, by at most 0.8 eV. The larger ones among them had had about 50 to 65 starts on PET-MAD, where later ones have 112."], "first_starts_that_became_something_else_on_PET-MAD": {"Rh(CHCHCH(CH2)CHC)*": 1}, "formation_energy_eV": {"reaction": "Rh(solid) + 6 CH4(g) → Rh(cyclo[C(CH2)CHCHCHCH])* + 9 H2(g)", "rev-vdW-DF2": 5.69, "r²SCAN+rVV10": 6.22, "optB88-vdW": 5.75, "RPBE": 7.86, "range": "2.17 eV, 34% of their mean size (0.53 eV without RPBE)", "signs": "agree"}, "in_rev-vdW-DF2": {"bonded": "Rh to 4 Rh; C to 1 Rh (×5)", "bonds_to_the_slab_Å": {"Rh1–Rh(s)": [2.44, 2.44, 2.73, 3.12], "C5–Rh(s)": [2.17], "C6–Rh(s)": [2.16], "C8–Rh(s)": [2.19], "C10–Rh(s)": [2.19], "C12–Rh(s)": [2.16]}, "own_bonds_Å": {"Rh1–C2": 2.01, "C2–C5": 1.47, "C5–C6": 1.49, "C6–C8": 1.44, "C8–C10": 1.48, "C5–C12": 1.49, "C10–C12": 1.44}, "bader_charge_e": -0.14, "bader_charges_e": {"Rh1": 0.1, "C2": -0.11, "C5": -0.06, "C6": -0.09, "C8": -0.09, "C10": -0.09, "C12": -0.09}, "work_function_eV": {"clean": 5.43, "with_it": 4.29}, "d_band_centre_of_the_bonded_atoms_when_clean_eV": -1.77, "largest_move_of_a_slab_atom_Å": 0.24, "wavenumbers_cm-1": "87 99 114 129 166 184 310 317 337 397 483 576 604 613 654 744 778 786 816 879 882 947 960 964 1005 1029 1164 1195 1243 1283 1334 1345 1369 2870 2943 3067 3070 3079 3089", "poses_and_their_eV_above_it_on_the_structures_mesh": [["Rh to 4 Rh; C to 1 Rh (×5)", 0.0], ["Rh to 3 Rh; C to 1 Rh (×5)", 0.11], ["Rh to 3 Rh; C to 1 Rh (×4)", 0.2], ["Rh to 4 Rh; C to 1 Rh (×4)", 0.27], ["Rh to 3 Rh; C to 1 Rh", 0.38]], "structure_Å": "Rh1 0.00 0.00 1.95; C2 1.45 0.85 3.05; H3 1.79 -0.01 3.65; H4 0.87 1.58 3.64; C5 2.52 1.47 2.25; C6 2.70 2.94 2.18; H7 1.95 3.62 2.59; C8 4.11 3.24 2.14; H9 4.55 4.16 2.51; C10 4.85 1.96 2.15; H11 5.87 1.88 2.52; C12 3.89 0.89 2.18; H13 4.09 -0.10 2.60; Rh(s) -2.14 -1.23 0.04; Rh(s) 0.60 -1.32 -0.01; Rh(s) -0.85 1.18 -0.01; Rh(s) 1.83 1.06 0.23; Rh(s) 3.23 3.46 0.15; Rh(s) 4.61 1.07 0.16"}, "notes_on_the_results": {"doubts": ["It has a ring that lies on the slab, and holds its Rh by only one carbon, so it's well on the way to splitting."]}, "run_times": ["a search for a fragment's poses with the learned potential PET-MAD (77 atoms): 697 s on 16 vCPUs (AMD EPYC).", "relaxations with a learned potential, and not DFT (77 atoms): 14 s on one shared H100.", "rev-vdW-DF2 relaxation of a slab, 6 runs (64 to 77 atoms): 27 to 1,395 s each on 16 vCPUs (AMD EPYC, Intel Xeon).", "rev-vdW-DF2 single point on a slab, with a search for lower electronic states, 3 runs (64 to 77 atoms): 18 to 271 s each on 16 vCPUs (AMD EPYC).", "r²SCAN+rVV10 single point on a slab, with a search for lower electronic states, 2 runs (64 to 77 atoms): 101 to 507 s each on 16 vCPUs (AMD EPYC, Intel Xeon).", "optB88-vdW single point on a slab, with a search for lower electronic states, 2 runs (64 to 77 atoms): 40 to 46 s each on 16 vCPUs (AMD EPYC).", "RPBE single point on a slab, with a search for lower electronic states, 2 runs (64 to 77 atoms): 29 to 192 s each on 16 vCPUs (AMD EPYC, Intel Xeon).", "rev-vdW-DF2 force constants of an adsorbate by finite differences in the DFT code, 3 runs (77 atoms): 304 to 1,123 s each on 16 vCPUs (AMD EPYC, Intel Xeon)."]}